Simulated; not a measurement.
{"formula": "NiPt3Si4", "space_group": "P2_1/m", "property": "shifts of the vibrations at Γ with pressure", "method": {"name": "harmonic modes at Γ, from force constants by perturbation theory in r²SCAN, in cells with 2% less and more volume, with the shape and atoms relaxed", "program": "The DFT code, with our own scripts for the modes and their slopes", "known_error": "In our only test on a metal, Sb, the slope was nearly twice the measured one, while in 14 insulators without moments, half of 62 measured slopes, all under 10 cm⁻¹ per GPa, were met within 0.4."}, "notes": ["A Grüneisen parameter is −d ln ν/d ln V, and a slope is that times the frequency over the bulk modulus, both at zero pressure and 0 K.", "Under 50 cm⁻¹ neither a Grüneisen parameter nor a slope counts as a value, since a small error in the forces can change them much.", "In our tests, two codes' Grüneisen parameters differed by up to 0.15 for lines above 170 cm⁻¹, and mostly by up to 0.4 for those from 90 to 150, and none under 90 was compared. For a line near 90 cm⁻¹ that pressure softens fast, they were −5.9 and −4.4.", "The cell's angles change too, so the axes' changes needn't add up to the volume's.", "The k-points can move a metal's low modes far: in our tests a denser mesh raised one by half in one metal, and made a large imaginary one real in another.", "The values leave out spin–orbit coupling."], "caution": "Some of these results are doubtful; see the notes after them.", "structure": {"cell": {"a": 5.475, "b": 3.542, "c": 11.809, "beta": 90.08}, "sites": [["Ni", "2e", 0.002, 0.25, 0.3491], ["Pt", "2e", 0.5013, 0.25, 0.9006], ["Pt", "2e", 0.503, 0.25, 0.4035], ["Pt", "2e", 0.9995, 0.25, 0.841], ["Si", "2e", 0.306, 0.25, 0.7001], ["Si", "2e", 0.3152, 0.25, 0.217], ["Si", "2e", 0.82, 0.25, 0.0419], ["Si", "2e", 0.8422, 0.25, 0.5395]], "relaxed_in": "r²SCAN", "starting_structure": "an ordered model of a disordered alloy, made by putting other elements into a structure from the Materials Project or the Crystallography Open Database and relaxing it with the learned potential PET-OMat"}, "values": {"highest_mode_slope_cm-1_per_GPa": 3.1, "highest_mode_gruneisen_parameter": 1.34, "least_gruneisen_parameter_of_modes_from_50_cm-1": 1.25, "modes": [{"frequency_cm-1": 46, "symmetry": "Au", "allowed_in": "infrared", "gruneisen_parameter": null, "slope_cm-1_per_GPa": null, "kinetic_energy_and_motion": "Pt 92%"}, {"frequency_cm-1": 50, "symmetry": "Bg", "allowed_in": "Raman", "gruneisen_parameter": null, "slope_cm-1_per_GPa": null, "kinetic_energy_and_motion": "Pt 86%"}, {"frequency_cm-1": 58, "symmetry": "Au", "allowed_in": "infrared", "gruneisen_parameter": 1.9, "slope_cm-1_per_GPa": 0.6, "kinetic_energy_and_motion": "Pt 92%"}, {"frequency_cm-1": 73, "symmetry": "Ag", "allowed_in": "Raman", "gruneisen_parameter": 1.8, "slope_cm-1_per_GPa": 0.7, "kinetic_energy_and_motion": "Pt 90%"}, {"frequency_cm-1": 76, "symmetry": "Bu", "allowed_in": "infrared", "gruneisen_parameter": 1.8, "slope_cm-1_per_GPa": 0.7, "kinetic_energy_and_motion": "Pt 87%"}, {"frequency_cm-1": 87, "symmetry": "Bg", "allowed_in": "Raman", "gruneisen_parameter": 3.2, "slope_cm-1_per_GPa": 1.5, "kinetic_energy_and_motion": "Pt 94%"}, {"frequency_cm-1": 91, "symmetry": "Bu", "allowed_in": "infrared", "gruneisen_parameter": 2.1, "slope_cm-1_per_GPa": 1.0, "kinetic_energy_and_motion": "Pt 91%"}, {"frequency_cm-1": 91, "symmetry": "Bg", "allowed_in": "Raman", "gruneisen_parameter": 4.1, "slope_cm-1_per_GPa": 2.0, "kinetic_energy_and_motion": "Pt 89%"}, {"frequency_cm-1": 95, "symmetry": "Au", "allowed_in": "infrared", "gruneisen_parameter": 4.3, "slope_cm-1_per_GPa": 2.2, "kinetic_energy_and_motion": "Ni 60%, Si 22%, Pt 18%"}, {"frequency_cm-1": 102, "symmetry": "Ag", "allowed_in": "Raman", "gruneisen_parameter": 2.0, "slope_cm-1_per_GPa": 1.1, "kinetic_energy_and_motion": "Pt 88%"}, {"frequency_cm-1": 115, "symmetry": "Ag", "allowed_in": "Raman", "gruneisen_parameter": 2.0, "slope_cm-1_per_GPa": 1.2, "kinetic_energy_and_motion": "Pt 94%"}, {"frequency_cm-1": 120, "symmetry": "Bu", "allowed_in": "infrared", "gruneisen_parameter": 1.9, "slope_cm-1_per_GPa": 1.2, "kinetic_energy_and_motion": "Pt 97%"}, {"frequency_cm-1": 123, "symmetry": "Bg", "allowed_in": "Raman", "gruneisen_parameter": 3.0, "slope_cm-1_per_GPa": 2.0, "kinetic_energy_and_motion": "Ni 75%"}, {"frequency_cm-1": 124, "symmetry": "Ag", "allowed_in": "Raman", "gruneisen_parameter": 2.4, "slope_cm-1_per_GPa": 1.6, "kinetic_energy_and_motion": "Pt 92%"}, {"frequency_cm-1": 148, "symmetry": "Bu", "allowed_in": "infrared", "gruneisen_parameter": 2.3, "slope_cm-1_per_GPa": 1.8, "kinetic_energy_and_motion": "Ni 58%, Si 24%, Pt 18%"}, {"frequency_cm-1": 152, "symmetry": "Ag", "allowed_in": "Raman", "gruneisen_parameter": 2.3, "slope_cm-1_per_GPa": 1.9, "kinetic_energy_and_motion": "Pt 96%"}, {"frequency_cm-1": 170, "symmetry": "Ag", "allowed_in": "Raman", "gruneisen_parameter": 1.76, "slope_cm-1_per_GPa": 1.6, "kinetic_energy_and_motion": "Pt 44%, Si 37%, Ni 19%"}, {"frequency_cm-1": 171, "symmetry": "Bu", "allowed_in": "infrared", "gruneisen_parameter": 1.82, "slope_cm-1_per_GPa": 1.6, "kinetic_energy_and_motion": "Si 46%, Pt 36%, Ni 18%"}, {"frequency_cm-1": 177, "symmetry": "Bu", "allowed_in": "infrared", "gruneisen_parameter": 1.66, "slope_cm-1_per_GPa": 1.6, "kinetic_energy_and_motion": "Pt 70%, Si 17%"}, {"frequency_cm-1": 184, "symmetry": "Ag", "allowed_in": "Raman", "gruneisen_parameter": 1.6, "slope_cm-1_per_GPa": 1.6, "kinetic_energy_and_motion": "Pt 64%, Ni 24%"}, {"frequency_cm-1": 201, "symmetry": "Ag", "allowed_in": "Raman", "gruneisen_parameter": 2.18, "slope_cm-1_per_GPa": 2.3, "kinetic_energy_and_motion": "Ni 83%"}, {"frequency_cm-1": 212, "symmetry": "Bu", "allowed_in": "infrared", "gruneisen_parameter": 2.74, "slope_cm-1_per_GPa": 3.1, "kinetic_energy_and_motion": "Si 46%, Ni 42%; stretches Ni–Si and Pt–Si"}, {"frequency_cm-1": 216, "symmetry": "Ag", "allowed_in": "Raman", "gruneisen_parameter": 2.52, "slope_cm-1_per_GPa": 2.9, "kinetic_energy_and_motion": "Si 55%, Ni 36%; stretches Ni–Si and Pt–Si"}, {"frequency_cm-1": 235, "symmetry": "Bu", "allowed_in": "infrared", "gruneisen_parameter": 2.66, "slope_cm-1_per_GPa": 3.3, "kinetic_energy_and_motion": "Si 78%; stretches Pt–Si"}, {"frequency_cm-1": 246, "symmetry": "Bu", "allowed_in": "infrared", "gruneisen_parameter": 2.0, "slope_cm-1_per_GPa": 2.6, "kinetic_energy_and_motion": "Si 80%, Ni 15%; stretches Pt–Si"}, {"frequency_cm-1": 258, "symmetry": "Au", "allowed_in": "infrared", "gruneisen_parameter": 2.24, "slope_cm-1_per_GPa": 3.1, "kinetic_energy_and_motion": "Si 75%, Ni 25%; stretches Ni–Si"}, {"frequency_cm-1": 278, "symmetry": "Ag", "allowed_in": "Raman", "gruneisen_parameter": 2.32, "slope_cm-1_per_GPa": 3.4, "kinetic_energy_and_motion": "Si 95%; stretches Pt–Si"}, {"frequency_cm-1": 279, "symmetry": "Au", "allowed_in": "infrared", "gruneisen_parameter": 2.03, "slope_cm-1_per_GPa": 3.0, "kinetic_energy_and_motion": "Si 89%; stretches Pt–Si"}, {"frequency_cm-1": 281, "symmetry": "Ag", "allowed_in": "Raman", "gruneisen_parameter": 2.3, "slope_cm-1_per_GPa": 3.4, "kinetic_energy_and_motion": "Si 96%; stretches Ni–Si and Pt–Si"}, {"frequency_cm-1": 286, "symmetry": "Bg", "allowed_in": "Raman", "gruneisen_parameter": 2.14, "slope_cm-1_per_GPa": 3.3, "kinetic_energy_and_motion": "Si 91%; stretches Pt–Si"}, {"frequency_cm-1": 290, "symmetry": "Bg", "allowed_in": "Raman", "gruneisen_parameter": 2.53, "slope_cm-1_per_GPa": 3.9, "kinetic_energy_and_motion": "Si 87%; stretches Ni–Si and Pt–Si"}, {"frequency_cm-1": 295, "symmetry": "Au", "allowed_in": "infrared", "gruneisen_parameter": 1.78, "slope_cm-1_per_GPa": 2.8, "kinetic_energy_and_motion": "Si 97%; stretches Pt–Si"}, {"frequency_cm-1": 305, "symmetry": "Bg", "allowed_in": "Raman", "gruneisen_parameter": 1.97, "slope_cm-1_per_GPa": 3.2, "kinetic_energy_and_motion": "Si 97%; stretches Pt–Si"}, {"frequency_cm-1": 315, "symmetry": "Bu", "allowed_in": "infrared", "gruneisen_parameter": 2.08, "slope_cm-1_per_GPa": 3.5, "kinetic_energy_and_motion": "Si 95%; stretches Pt–Si"}, {"frequency_cm-1": 319, "symmetry": "Ag", "allowed_in": "Raman", "gruneisen_parameter": 1.89, "slope_cm-1_per_GPa": 3.2, "kinetic_energy_and_motion": "Si 94%; stretches Pt–Si"}, {"frequency_cm-1": 320, "symmetry": "Bg", "allowed_in": "Raman", "gruneisen_parameter": 1.68, "slope_cm-1_per_GPa": 2.9, "kinetic_energy_and_motion": "Si 92%; stretches Pt–Si"}, {"frequency_cm-1": 320, "symmetry": "Au", "allowed_in": "infrared", "gruneisen_parameter": 1.7, "slope_cm-1_per_GPa": 2.9, "kinetic_energy_and_motion": "Si 94%; stretches Pt–Si"}, {"frequency_cm-1": 345, "symmetry": "Ag", "allowed_in": "Raman", "gruneisen_parameter": 1.39, "slope_cm-1_per_GPa": 2.5, "kinetic_energy_and_motion": "Si 94%; stretches Pt–Si"}, {"frequency_cm-1": 347, "symmetry": "Bu", "allowed_in": "infrared", "gruneisen_parameter": 1.5, "slope_cm-1_per_GPa": 2.8, "kinetic_energy_and_motion": "Si 83%; stretches Ni–Si and Pt–Si"}, {"frequency_cm-1": 359, "symmetry": "Ag", "allowed_in": "Raman", "gruneisen_parameter": 1.58, "slope_cm-1_per_GPa": 3.0, "kinetic_energy_and_motion": "Si 93%; stretches Pt–Si"}, {"frequency_cm-1": 371, "symmetry": "Bu", "allowed_in": "infrared", "gruneisen_parameter": 1.37, "slope_cm-1_per_GPa": 2.7, "kinetic_energy_and_motion": "Si 94%; stretches Pt–Si"}, {"frequency_cm-1": 381, "symmetry": "Bu", "allowed_in": "infrared", "gruneisen_parameter": 1.43, "slope_cm-1_per_GPa": 2.9, "kinetic_energy_and_motion": "Si 94%; stretches Pt–Si"}, {"frequency_cm-1": 403, "symmetry": "Ag", "allowed_in": "Raman", "gruneisen_parameter": 1.25, "slope_cm-1_per_GPa": 2.7, "kinetic_energy_and_motion": "Si 97%; stretches Pt–Si"}, {"frequency_cm-1": 434, "symmetry": "Bu", "allowed_in": "infrared", "gruneisen_parameter": 1.27, "slope_cm-1_per_GPa": 2.9, "kinetic_energy_and_motion": "Si 97%; stretches Pt–Si"}, {"frequency_cm-1": 438, "symmetry": "Ag", "allowed_in": "Raman", "gruneisen_parameter": 1.34, "slope_cm-1_per_GPa": 3.1, "kinetic_energy_and_motion": "Si 96%; stretches Pt–Si"}], "bulk_modulus_GPa": 188, "percent_change_of_axes_for_1_percent_of_volume": {"a": 0.32, "b": 0.35, "c": 0.33}}, "ground_state": {"method": "r²SCAN", "program": "dft", "energy_above_hull_meV_per_atom": 5, "magnetic_order": "none"}, "notes_on_the_results": {"notes": ["If it's really a metal, free electrons largely hide the infrared lines.", "A separate calculation of its harmonic spectrum, by frozen waves, found no imaginary mode at its own wavevectors."]}, "run_times": {"this_property": ["r²SCAN relaxation in a fixed cell, 5 runs (16 atoms, 360 k-points): from 56 s (1 step) to 3.5 min (4 steps) on 4 vCPUs (Intel Xeon), summing to 11 min.", "r²SCAN relaxation in a fixed cell, 2 runs (16 atoms, 360 k-points): 21 s (2 steps) and 25 s (3 steps) on 16 vCPUs (AMD EPYC).", "r²SCAN DFPT Γ-point phonons with their ground state, 3 runs (16 atoms, 360 k-points): 65 to 79 min each on 16 vCPUs (AMD EPYC), summing to 3.5 h.", "Together these used 57 vCPU-hours."]}}